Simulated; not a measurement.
{"formula": "TlUOsO6", "space_group": "Imma", "property": "effective masses", "method": {"name": "r²SCAN without spin–orbit coupling or phonons, as the bare bands' conductivity masses, averaged over each edge's carriers at 300 K", "program": "The DFT code and BoltzTraP2 26.3.1"}, "notes": ["A carrier's mass is the harmonic mean over directions.", "The distance to the next band is the least at one k-point, among the states within 0.1 eV of the edge.", "The masses are averaged over magnetic domains.", "The moments are held in their order, which a real crystal may have lost at 300 K. Another order, even of nearly the same energy, can halve or double a heavy mass.", "In reality an actinide's 5f bands are much changed by spin–orbit coupling and by correlation, which are left out, so the figures for any edge that is made of them are only a rough guide.", "The remaining notes are on the crystal's structure and ground state.", "The ground state's band edges weren't searched for again with spin–orbit coupling, so its gap with that may be too wide. The ground state's two gaps alone don't show whether spin–orbit coupling has inverted the bands.", "With spin–orbit coupling a gap in r²SCAN is usually too narrow, unless the bands are inverted, so it needn't be nearer the real one than the gap without.", "The magnetic orders were compared without spin–orbit coupling, which is strong on Os, and can change which is lowest.", "r²SCAN can choose the wrong magnetic order, or give one to a crystal that really has none."], "caution": "Some of these results are doubtful; see the notes after them.", "values": {"electron_mass_mₑ": 4.0, "electron_masses_by_direction_mₑ": {"along c": 2.9, "along a": 5.0, "along b": 5.0}, "electron_density_of_states_mass_mₑ": 8.3, "effective_density_of_conduction_states_at_300_K_per_cm3": 6e+20, "distance_to_the_next_conduction_band_of_its_spin_eV": 0.0, "hole_mass_mₑ": 1.1, "hole_masses_by_direction_mₑ": {"along a": 0.49, "along c": 2.1, "along b": 3.9}, "hole_density_of_states_mass_mₑ": 2.8, "effective_density_of_valence_states_at_300_K_per_cm3": 1.2e+20, "distance_to_the_next_valence_band_of_its_spin_eV": 0.05}, "structure": {"cell": {"a": 7.283, "b": 7.848, "c": 10.587}, "sites": [["Tl", "4e", 0, 0.25, 0.5571], ["U", "4a", 0, 0, 0], ["Os", "4c", 0.25, 0.25, 0.25], ["O", "4e", 0, 0.25, 0.2956], ["O", "4e", 0, 0.25, 0.9277], ["O", "16j", 0.207, 0.0761, 0.1221]], "relaxed_in": "r²SCAN", "starting_structure": "a calculated one from the Alexandria database"}, "ground_state": {"method": "r²SCAN", "program": "dft", "energy_above_hull_meV_per_atom": 34, "magnetic_order": "antiferromagnetic"}, "notes_on_the_results": {"notes": ["The gap of these bands, 0.58 eV, is well under HSE06's, 1.72, but HSE06 can overstate the gaps of such compounds, so either may be the nearer.", "The real crystal may be a metal, without these band edges.", "The magnetic cell is twice as large as the crystal's primitive cell. That folds the bands, so the next band can be the same one, brought from another wavevector.", "The remaining notes are on the crystal's structure and ground state.", "The crystal's relaxation moved far from the starting structure.", "In its magnetic order, a distortion shifts atoms by up to 0.02 Å, which is averaged out in the structure that is given.", "Without a U, the gap in r²SCAN of a compound with moments on an open d shell can be several times too narrow."], "on_the_method": {"known_error": "We have no test on magnets or on bands as narrow as its electrons', whose masses depend strongly on the functional, and whose real carriers often hop as small polarons."}}, "run_times": {"this_property": ["r²SCAN single point with band energies, 7 runs (36 atoms, 64 k-points, spin-polarised): from 1.9 min (bands at 31 k-points) to 6.0 min (bands at 160 k-points) on 16 vCPUs (Intel Xeon), summing to 26 min.", "BoltzTraP2, band interpolation and Boltzmann transport (36 atoms, 28 bands, 475 irreducible k-points): 8 s on 4 vCPUs (AMD EPYC).", "Together these used 7.0 vCPU-hours."]}}